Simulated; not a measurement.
{"material": "W₂B on SiGe(110)", "family": "metallic compounds on silicon and germanium", "design": {"semiconductor": "SiGe", "face": "(110)", "contact": "W2B"}, "name": "W₂B on SiGe(110)", "semiconductor": "SiGe", "semiconductor_face": "(110)", "contact": "W2B", "contact_structure": "relaxed from COD 1511333", "contact_space_group": "I4/mcm", "spin": "none, so any magnetic order is left out", "terminating_element": null, "segregated_element": null, "method": "Periodic cells of alternating semiconductor and contact, each with two interfaces and its own orientation of the contact, which takes the strain. The learned potential PET-MAD chose each cell's endings and arrangement. Our DFT code then relaxed all but the semiconductor's middle in r²SCAN (PAW, 480 eV). A barrier joins r²SCAN's Fermi level to the bulk's HSE06 band edges through the electrostatic potential in that middle, with spin–orbit coupling in the valence edge. It and the interface energy are means of the cell's two interfaces. The interface energy is against the bulk semiconductor and the strained contact, whose strain energy is the learned potential's, at the chemical potentials given, which are in the middle of any range that is left free, and against the pure element for any added atoms. That with no reservoir has each cell at the potentials that favour it least, of those that the two crystals allow. A relaxation has settled once its forces are under 0.12 eV/Å and the next step promises under 0.03 eV, or once they are under 0.35 eV/Å and two steps have gained under 0.03 eV.", "check_against_measurements": {"summary": "This method failed its comparison with measurements on such contacts. Against published barriers of 12 compound contacts on Si and Ge, half of them sputtered nitrides and most with one reading, it was 0.30 eV off (root mean square). The difference between two contacts was 0.36 eV off, which is worse than the 0.26 eV of predicting none, and had the right sign in only 7 of 18 pairs that differ by 0.2 eV or more. Three of the nitrides, including the worst miss, had an amorphous layer at the interface, which the calculation lacks, but it fails without them too. SiGe and interface energies are unchecked. So these values are this method's, and aren't known to be a real contact's.", "properties": {}}, "notes": ["every interface is clean and at 0 K; the search lets the outer 3 to 4 Å of each crystal mix, which for a reactive metal can take up most or all of the contact, as that may be only 11 Å thick", "the search is short and can miss the lowest arrangement, and the barriers have no image lowering or band bending", "the k-mesh is shifted to leave out the zone's centre, so states at a band's very edge aren't sampled; a negative barrier means that the Fermi level lies in the band, and its size is rough", "VASP supplied the band edges' small steps from the k-mesh to the true extrema, and the spin–orbit shift", "SiGe is an ordered crystal, which stands for the alloy with equal parts"], "electron_barrier_eV": 0.63, "hole_barrier_eV": 0.41, "hse06_band_gap_eV": 1.03, "interface_energy_J_per_m2": 1.81, "interface_energy_with_no_reservoir_J_per_m2": 1.92, "values_are": "means over the cells", "cells_without_a_result": 0, "barrier_standard_error_eV": 0.08, "barrier_standard_error_is": "from the 0.14 eV by which such a contact's cells usually scatter", "chemical_potentials_against_the_elements_eV": {"Si": 0.01, "Ge": 0.01, "W": -0.2, "B": -0.4}, "cells": [{"contact_face": "(100)", "contact_strains_percent": [2.9, -0.3], "area_angstrom2": 108.7, "formula": "B34Ge66Si66W80", "electron_barrier_eV": 0.6, "hole_barrier_eV": 0.43, "interface_energy_J_per_m2": 1.7, "k_mesh": [6, 2, 1], "largest_force_eV_per_angstrom": 0.063, "relaxation_settled": true, "thickest_mixed_layer_angstrom": 0.0, "contact_atoms": 114, "contact_atoms_over_3.6_angstrom_from_the_semiconductors": 80, "structure_from_the_learned_potential": {"lattice_angstrom": [[0.0, 5.545, 0.0], [-19.603, 0.0, 0.0], [-6.198, 2.721, 39.2]], "species": ["W", "W", "W", "W", "W", "W", "W", "W", "B", "B", "B", "B", "B", "B", "B", "B", "W", "W", "W", "W", "W", "W", "W", "W", "W", "W", "W", "W", "W", "W", "W", "W", "B", "Si", "Si", "Si", "Si", "Si", "Ge", "Ge", "Ge", "Ge", "Ge", "Ge", "Ge", "Ge", "Si", "Ge", "Ge", "Si", "Si", "Si", "Ge", "Si", "Si", "Si", "Si", "Si", "Ge", "Ge", "Ge", "Ge", "Ge", "Si", "Si", "Si", "Si", "Si", "Si", "Ge", "Ge", "Ge", "Ge", "Ge", "Si", "Si", "Si", "Si", "Si", "Ge", "Ge", "Ge", "Ge", "Ge", "Si", "Si", "Si", "Si", "Si", "Ge", "Ge", "Ge", "Ge", "Ge", "Si", "Si", "Si", "Si", "Si", "Ge", "Ge", "Ge", "Ge", "Ge", "Si", "Si", "Si", "Si", "Si", "Ge", "Ge", "Ge", "Ge", "Ge", "Si", "Si", "Si", "Si", "Si", "Ge", "Ge", "Ge", "Ge", "Ge", "Si", "Si", "Si", "Si", "Si", "Ge", "Ge", "Ge", "Ge", "Ge", "Ge", "Ge", "Si", "Ge", "Ge", "Ge", "Si", "Si", "Si", "Si", "Si", "Si", "Si", "Ge", "Si", "Si", "Ge", "Ge", "Ge", "Ge", "Ge", "Ge", "Ge", "Ge", "Ge", "Si", "Si", "Si", "Si", "Si", "Si", "B", "W", "W", "W", "W", "W", "W", "W", "W", "W", "W", "W", "W", "W", "W", "W", "W", "B", "B", "B", "B", "B", "B", "B", "B", "W", "W", "W", "W", "W", "W", "W", "W", "W", "W", "W", "W", "W", "W", "W", "W", "B", "B", "B", "B", "B", "B", "B", "B", "W", "W", "W", "W", "W", "W", "W", "W", "W", "W", "W", "W", "W", "W", "W", "W", "B", "B", "B", "B", "B", "B", "B", "B", "W", "W", "W", "W", "W", "W", "W", "W"], "cartesian_positions_angstrom": [[-5.288, 3.258, -16.457], [-10.148, 3.279, -16.46], [-12.578, 1.376, -16.425], [-2.823, 1.363, -16.391], [-7.723, 1.379, -16.425], [-0.36, 3.246, -16.365], [-15.032, 3.268, -16.371], [-17.519, 1.383, -16.307], [-13.837, 5.097, -15.517], [-11.216, 5.113, -15.522], [-6.359, 5.125, -15.512], [-9.069, 5.139, -15.515], [-1.414, 5.146, -15.448], [-4.28, 5.122, -15.489], [-16.181, 5.106, -15.408], [-18.924, 5.125, -15.37], [-2.863, 3.36, -14.679], [-7.723, 3.332, -14.661], [-14.999, 1.399, -14.52], [-17.517, 3.31, -14.524], [-12.512, 3.271, -14.556], [-10.154, 1.46, -14.542], [-5.326, 1.455, -14.503], [-0.406, 1.466, -14.391], [-12.546, 0.485, -13.821], [-2.913, 0.522, -13.778], [-7.726, 0.485, -13.759], [-14.902, 4.231, -13.647], [-0.494, 4.126, -13.593], [-10.115, 4.249, -13.654], [-17.508, 0.408, -13.621], [-5.334, 4.164, -13.636], [-3.973, 2.383, -12.949], [-16.157, 2.303, -12.456], [-13.64, 2.175, -12.306], [-9.135, 2.167, -12.307], [-1.886, 2.204, -12.225], [-6.424, 2.142, -12.239], [-18.634, 2.212, -12.031], [-12.326, 4.302, -11.974], [-3.258, 4.276, -11.946], [-7.758, 4.253, -11.909], [-16.301, 4.669, -11.564], [-18.783, 4.734, -11.538], [-9.753, 1.283, -10.024], [-5.866, 1.252, -9.972], [-11.802, 5.503, -9.927], [-13.698, 1.457, -9.894], [-1.917, 1.391, -9.85], [-3.827, 5.479, -9.871], [-7.82, 5.408, -9.787], [-15.743, 0.259, -9.597], [-17.74, 1.602, -9.587], [-19.553, 0.1, -9.504], [-9.812, 2.673, -7.989], [-5.86, 2.67, -7.969], [-13.697, 2.833, -7.912], [-1.983, 2.761, -7.869], [-11.713, 4.17, -7.91], [-3.94, 4.131, -7.885], [-15.641, 4.255, -7.774], [-7.835, 4.032, -7.861], [-0.056, 4.168, -7.682], [-17.636, 2.948, -7.688], [-11.743, -0.012, -5.911], [-7.843, -0.046, -5.922], [-3.942, -0.03, -5.903], [-0.029, 0.06, -5.81], [-15.641, 0.053, -5.827], [-13.681, 1.427, -5.921], [-9.791, 1.379, -5.93], [-5.886, 1.368, -5.922], [-2.004, 1.394, -5.886], [-17.629, 1.396, -5.859], [-9.802, 2.772, -3.921], [-5.881, 2.772, -3.921], [-1.96, 2.772, -3.921], [-17.643, 2.772, -3.921], [-13.722, 2.772, -3.921], [-11.762, 4.158, -3.921], [-7.841, 4.158, -3.921], [-3.921, 4.158, -3.921], [0.0, 4.158, -3.921], [-15.682, 4.158, -3.921], [-7.841, 0.0, -1.96], [-3.921, 0.0, -1.96], [0.0, 0.0, -1.96], [-15.682, 0.0, -1.96], [-11.762, 0.0, -1.96], [-9.802, 1.386, -1.96], [-5.881, 1.386, -1.96], [-1.96, 1.386, -1.96], [-17.643, 1.386, -1.96], [-13.722, 1.386, -1.96], [-5.881, 2.772, 0.0], [-1.96, 2.772, 0.0], [-17.643, 2.772, 0.0], [-13.722, 2.772, 0.0], [-9.802, 2.772, 0.0], [-7.841, 4.158, 0.0], [-3.921, 4.158, 0.0], [0.0, 4.158, 0.0], [-15.682, 4.158, 0.0], [-11.762, 4.158, 0.0], [-3.921, 0.0, 1.96], [0.0, 0.0, 1.96], [-15.682, 0.0, 1.96], [-11.762, 0.0, 1.96], [-7.841, 0.0, 1.96], [-5.881, 1.386, 1.96], [-1.96, 1.386, 1.96], [-17.643, 1.386, 1.96], [-13.722, 1.386, 1.96], [-9.802, 1.386, 1.96], [-1.96, 2.772, 3.921], [-17.643, 2.772, 3.921], [-13.722, 2.772, 3.921], [-9.802, 2.772, 3.921], [-5.881, 2.772, 3.921], [-3.921, 4.158, 3.921], [0.0, 4.158, 3.921], [-15.682, 4.158, 3.921], [-11.762, 4.158, 3.921], [-7.841, 4.158, 3.921], [-0.009, -0.009, 5.902], [-15.708, 0.055, 5.826], [-11.748, 0.056, 5.811], [-7.837, -0.026, 5.896], [-3.924, -0.043, 5.914], [-1.966, 1.374, 5.928], [-17.664, 1.429, 5.922], [-13.73, 1.408, 5.877], [-9.776, 1.398, 5.89], [-5.883, 1.362, 5.913], [-11.737, 4.194, 7.706], [-3.942, 4.028, 7.844], [-13.721, 2.914, 7.751], [-15.675, 4.272, 7.78], [-7.848, 4.112, 7.858], [-0.02, 4.146, 7.877], [-9.818, 2.766, 7.874], [-17.62, 2.841, 7.909], [-5.925, 2.666, 7.95], [-1.956, 2.684, 7.976], [-11.861, 0.129, 9.543], [-15.549, 0.264, 9.611], [-3.972, 5.391, 9.774], [-13.62, 1.699, 9.769], [-19.512, 5.535, 9.828], [-7.972, 5.432, 9.847], [-9.863, 1.363, 9.836], [-17.579, 1.451, 9.873], [-5.945, 1.219, 9.927], [-2.004, 1.257, 9.988], [-12.662, 4.687, 11.535], [-15.11, 4.66, 11.59], [-4.171, 4.223, 11.88], [-18.959, 4.314, 11.866], [-8.576, 4.219, 11.917], [-5.566, 2.086, 12.22], [-9.947, 2.139, 12.202], [-2.892, 2.116, 12.254], [-17.553, 2.175, 12.261], [-12.932, 2.214, 12.284], [-0.449, 2.184, 12.41], [-7.827, 2.326, 12.908], [-11.307, 4.032, 13.531], [-1.7, 4.179, 13.614], [-6.493, 4.138, 13.625], [-16.488, 4.144, 13.579], [-13.891, 0.345, 13.661], [-4.125, 0.446, 13.728], [-8.9, 0.451, 13.748], [-18.845, 0.454, 13.761], [-11.384, 1.401, 14.342], [-16.36, 1.428, 14.422], [-1.704, 1.409, 14.501], [-13.945, 3.233, 14.453], [-6.506, 1.402, 14.516], [-4.097, 3.288, 14.632], [-18.88, 3.305, 14.611], [-8.946, 3.291, 14.644], [-12.455, 5.04, 15.334], [-15.347, 5.061, 15.383], [-10.409, 5.074, 15.41], [-2.744, 5.085, 15.479], [-7.551, 5.068, 15.483], [-0.647, 5.087, 15.469], [-5.465, 5.076, 15.501], [-17.424, 5.097, 15.454], [-13.898, 1.307, 16.254], [-11.464, 3.171, 16.331], [-18.817, 1.325, 16.352], [-16.363, 3.2, 16.366], [-8.996, 1.302, 16.362], [-4.1, 1.329, 16.397], [-1.673, 3.217, 16.43], [-6.532, 3.209, 16.448], [-9.004, 4.141, 17.239], [-13.898, 4.139, 17.147], [-18.82, 4.15, 17.23], [-4.101, 4.152, 17.274], [-6.543, 0.494, 17.345], [-11.461, 0.485, 17.242], [-16.351, 0.507, 17.267], [-1.663, 0.498, 17.33], [-2.967, 2.302, 18.249], [-7.848, 2.296, 18.225], [-12.772, 2.291, 18.14], [-17.668, 2.302, 18.186], [-5.235, 2.299, 18.257], [-10.177, 2.292, 18.183], [-15.013, 2.297, 18.139], [-0.368, 2.302, 18.218], [-4.101, 0.457, 19.208], [-9.007, 0.454, 19.154], [-13.9, 0.444, 19.085], [-18.807, 0.458, 19.148], [-6.55, 4.108, 19.175], [-11.46, 4.109, 19.089], [-16.346, 4.107, 19.088], [-1.66, 4.113, 19.166], [-6.554, 1.353, 20.069], [-11.465, 1.348, 19.988], [-16.342, 1.356, 19.977], [-1.658, 1.356, 20.055], [-4.103, 3.239, 20.096], [-9.012, 3.238, 20.029], [-13.902, 3.24, 19.974], [-18.805, 3.245, 20.026], [-0.424, 5.068, 20.978], [-5.3, 5.07, 21.02], [-10.218, 5.07, 20.948], [-15.096, 5.074, 20.919], [-2.901, 5.071, 21.029], [-7.807, 5.069, 20.991], [-12.73, 5.069, 20.922], [-17.567, 5.071, 20.93], [-1.653, 3.246, 21.922], [-6.546, 3.256, 21.932], [-11.475, 3.258, 21.843], [-16.342, 3.255, 21.839], [-4.107, 1.359, 22.007], [-9.019, 1.367, 21.931], [-13.907, 1.366, 21.897], [-18.784, 1.345, 21.903]]}, "structure_relaxed_in_r2scan": {"lattice_angstrom": [[0.0, 5.545, 0.0], [-19.603, 0.0, 0.0], [-6.125, 2.704, 39.105]], "species": ["W", "W", "W", "W", "W", "W", "W", "W", "B", "B", "B", "B", "B", "B", "B", "B", "W", "W", "W", "W", "W", "W", "W", "W", "W", "W", "W", "W", "W", "W", "W", "W", "B", "Si", "Si", "Si", "Si", "Si", "Ge", "Ge", "Ge", "Ge", "Ge", "Ge", "Ge", "Ge", "Si", "Ge", "Ge", "Si", "Si", "Si", "Ge", "Si", "Si", "Si", "Si", "Si", "Ge", "Ge", "Ge", "Ge", "Ge", "Si", "Si", "Si", "Si", "Si", "Si", "Ge", "Ge", "Ge", "Ge", "Ge", "Si", "Si", "Si", "Si", "Si", "Ge", "Ge", "Ge", "Ge", "Ge", "Si", "Si", "Si", "Si", "Si", "Ge", "Ge", "Ge", "Ge", "Ge", "Si", "Si", "Si", "Si", "Si", "Ge", "Ge", "Ge", "Ge", "Ge", "Si", "Si", "Si", "Si", "Si", "Ge", "Ge", "Ge", "Ge", "Ge", "Si", "Si", "Si", "Si", "Si", "Ge", "Ge", "Ge", "Ge", "Ge", "Si", "Si", "Si", "Si", "Si", "Ge", "Ge", "Ge", "Ge", "Ge", "Ge", "Ge", "Si", "Ge", "Ge", "Ge", "Si", "Si", "Si", "Si", "Si", "Si", "Si", "Ge", "Si", "Si", "Ge", "Ge", "Ge", "Ge", "Ge", "Ge", "Ge", "Ge", "Ge", "Si", "Si", "Si", "Si", "Si", "Si", "B", "W", "W", "W", "W", "W", "W", "W", "W", "W", "W", "W", "W", "W", "W", "W", "W", "B", "B", "B", "B", "B", "B", "B", "B", "W", "W", "W", "W", "W", "W", "W", "W", "W", "W", "W", "W", "W", "W", "W", "W", "B", "B", "B", "B", "B", "B", "B", "B", "W", "W", "W", "W", "W", "W", "W", "W", "W", "W", "W", "W", "W", "W", "W", "W", "B", "B", "B", "B", "B", "B", "B", "B", "W", "W", "W", "W", "W", "W", "W", "W"], "cartesian_positions_angstrom": [[-5.348, 3.258, -16.462], [-10.196, 3.27, -16.439], [-12.64, 1.374, -16.363], [-2.9, 1.36, -16.358], [-7.776, 1.371, -16.404], [-0.441, 3.262, -16.338], [-15.095, 3.278, -16.32], [-17.582, 1.392, -16.249], [-13.901, 5.118, -15.463], [-11.2, 5.134, -15.467], [-6.397, 5.14, -15.504], [-9.16, 5.171, -15.49], [-1.52, 5.159, -15.444], [-4.362, 5.138, -15.476], [-16.302, 5.107, -15.348], [-18.964, 5.134, -15.314], [-2.959, 3.387, -14.631], [-7.758, 3.348, -14.639], [-15.087, 1.409, -14.441], [-17.599, 3.266, -14.414], [-12.566, 3.287, -14.473], [-10.194, 1.521, -14.484], [-5.384, 1.48, -14.501], [-0.509, 1.481, -14.374], [-12.602, 0.545, -13.807], [-2.988, 0.559, -13.776], [-7.776, 0.536, -13.755], [-14.998, 4.179, -13.65], [-0.614, 4.156, -13.585], [-10.116, 4.232, -13.608], [-17.577, 0.487, -13.567], [-5.405, 4.196, -13.632], [-4.078, 2.389, -12.88], [-16.207, 2.263, -12.277], [-13.678, 2.195, -12.267], [-9.167, 2.18, -12.243], [-1.986, 2.217, -12.201], [-6.41, 2.139, -12.225], [-18.84, 2.267, -12.079], [-12.197, 4.374, -11.962], [-3.306, 4.366, -11.919], [-7.762, 4.324, -11.909], [-16.357, 4.712, -11.575], [-18.883, 4.811, -11.557], [-9.759, 1.287, -9.991], [-5.869, 1.279, -9.961], [-11.835, 5.511, -9.861], [-13.728, 1.463, -9.893], [-1.897, 1.433, -9.85], [-3.81, 5.502, -9.806], [-7.818, 5.414, -9.747], [-15.738, 0.198, -9.548], [-17.637, 1.641, -9.611], [-19.501, 0.169, -9.478], [-9.804, 2.682, -7.96], [-5.846, 2.688, -7.943], [-13.697, 2.808, -7.883], [-1.952, 2.784, -7.857], [-11.723, 4.155, -7.88], [-3.919, 4.137, -7.847], [-15.624, 4.222, -7.73], [-7.827, 4.038, -7.833], [-0.019, 4.181, -7.697], [-17.614, 2.939, -7.678], [-11.735, -0.018, -5.897], [-7.835, -0.036, -5.908], [-3.927, -0.014, -5.884], [-0.017, 0.054, -5.813], [-15.632, 0.054, -5.818], [-13.672, 1.412, -5.904], [-9.791, 1.375, -5.921], [-5.876, 1.37, -5.916], [-1.984, 1.399, -5.888], [-17.624, 1.385, -5.858], [-9.802, 2.772, -3.921], [-5.881, 2.772, -3.921], [-1.96, 2.772, -3.921], [-17.643, 2.772, -3.921], [-13.722, 2.772, -3.921], [-11.762, 4.158, -3.921], [-7.841, 4.158, -3.921], [-3.921, 4.158, -3.921], [0.0, 4.158, -3.921], [-15.682, 4.158, -3.921], [-7.841, 0.0, -1.96], [-3.921, 0.0, -1.96], [0.0, 0.0, -1.96], [-15.682, 0.0, -1.96], [-11.762, 0.0, -1.96], [-9.802, 1.386, -1.96], [-5.881, 1.386, -1.96], [-1.96, 1.386, -1.96], [-17.643, 1.386, -1.96], [-13.722, 1.386, -1.96], [-5.881, 2.772, 0.0], [-1.96, 2.772, 0.0], [-17.643, 2.772, 0.0], [-13.722, 2.772, 0.0], [-9.802, 2.772, 0.0], [-7.841, 4.158, 0.0], [-3.921, 4.158, 0.0], [0.0, 4.158, 0.0], [-15.682, 4.158, 0.0], [-11.762, 4.158, 0.0], [-3.921, 0.0, 1.96], [0.0, 0.0, 1.96], [-15.682, 0.0, 1.96], [-11.762, 0.0, 1.96], [-7.841, 0.0, 1.96], [-5.881, 1.386, 1.96], [-1.96, 1.386, 1.96], [-17.643, 1.386, 1.96], [-13.722, 1.386, 1.96], [-9.802, 1.386, 1.96], [-1.96, 2.772, 3.921], [-17.643, 2.772, 3.921], [-13.722, 2.772, 3.921], [-9.802, 2.772, 3.921], [-5.881, 2.772, 3.921], [-3.921, 4.158, 3.921], [0.0, 4.158, 3.921], [-15.682, 4.158, 3.921], [-11.762, 4.158, 3.921], [-7.841, 4.158, 3.921], [-0.005, -0.001, 5.89], [-15.707, 0.058, 5.82], [-11.745, 0.055, 5.811], [-7.838, -0.023, 5.886], [-3.926, -0.039, 5.902], [-1.966, 1.37, 5.92], [-17.659, 1.431, 5.917], [-13.732, 1.404, 5.876], [-9.778, 1.393, 5.882], [-5.887, 1.359, 5.906], [-11.736, 4.183, 7.694], [-3.945, 4.028, 7.816], [-13.724, 2.928, 7.734], [-15.674, 4.285, 7.774], [-7.85, 4.11, 7.835], [-0.018, 4.142, 7.846], [-9.817, 2.762, 7.858], [-17.61, 2.848, 7.894], [-5.925, 2.669, 7.933], [-1.955, 2.694, 7.949], [-11.863, 0.131, 9.508], [-15.545, 0.252, 9.628], [-3.976, 5.385, 9.739], [-13.62, 1.714, 9.751], [-19.52, 5.545, 9.772], [-7.976, 5.445, 9.804], [-9.871, 1.384, 9.839], [-17.585, 1.468, 9.87], [-5.934, 1.241, 9.94], [-2.018, 1.269, 9.964], [-12.619, 4.773, 11.547], [-15.073, 4.616, 11.592], [-4.118, 4.288, 11.887], [-19.064, 4.403, 11.861], [-8.561, 4.294, 11.894], [-5.566, 2.076, 12.229], [-9.887, 2.148, 12.171], [-2.871, 2.106, 12.233], [-17.546, 2.189, 12.225], [-12.932, 2.237, 12.206], [-0.436, 2.209, 12.413], [-7.772, 2.312, 12.863], [-11.29, 4.013, 13.517], [-1.722, 4.168, 13.623], [-6.459, 4.142, 13.635], [-16.481, 4.092, 13.566], [-13.887, 0.407, 13.633], [-4.113, 0.469, 13.746], [-8.894, 0.473, 13.752], [-18.825, 0.48, 13.766], [-11.364, 1.401, 14.311], [-16.357, 1.445, 14.402], [-1.688, 1.418, 14.487], [-13.915, 3.188, 14.412], [-6.506, 1.397, 14.518], [-4.094, 3.27, 14.636], [-18.872, 3.313, 14.593], [-8.91, 3.308, 14.603], [-12.464, 5.043, 15.29], [-15.312, 5.061, 15.342], [-10.404, 5.077, 15.396], [-2.724, 5.085, 15.491], [-7.531, 5.058, 15.472], [-0.648, 5.082, 15.463], [-5.463, 5.072, 15.513], [-17.395, 5.101, 15.44], [-13.893, 1.302, 16.232], [-11.437, 3.176, 16.319], [-18.802, 1.309, 16.345], [-16.36, 3.201, 16.364], [-8.991, 1.286, 16.329], [-4.092, 1.302, 16.41], [-1.668, 3.2, 16.436], [-6.52, 3.188, 16.456], [-8.997, 4.118, 17.19], [-13.887, 4.128, 17.086], [-18.812, 4.124, 17.201], [-4.088, 4.124, 17.262], [-6.542, 0.507, 17.332], [-11.467, 0.5, 17.206], [-16.332, 0.522, 17.241], [-1.65, 0.505, 17.325], [-2.944, 2.294, 18.238], [-7.839, 2.296, 18.186], [-12.761, 2.298, 18.094], [-17.645, 2.293, 18.162], [-5.234, 2.294, 18.242], [-10.16, 2.282, 18.134], [-15.014, 2.298, 18.1], [-0.368, 2.297, 18.193], [-4.099, 0.458, 19.195], [-8.997, 0.459, 19.111], [-13.89, 0.446, 19.039], [-18.8, 0.469, 19.127], [-6.547, 4.088, 19.166], [-11.448, 4.088, 19.049], [-16.341, 4.091, 19.063], [-1.647, 4.099, 19.176], [-6.551, 1.328, 20.035], [-11.453, 1.32, 19.92], [-16.331, 1.321, 19.938], [-1.644, 1.331, 20.036], [-4.097, 3.232, 20.063], [-9.01, 3.238, 19.975], [-13.893, 3.233, 19.914], [-18.788, 3.238, 19.991], [-0.38, 5.068, 20.969], [-5.271, 5.064, 20.994], [-10.187, 5.064, 20.896], [-15.035, 5.069, 20.871], [-2.923, 5.072, 21.009], [-7.824, 5.062, 20.952], [-12.751, 5.065, 20.859], [-17.59, 5.068, 20.903], [-1.654, 3.265, 21.889], [-6.534, 3.271, 21.882], [-11.463, 3.273, 21.768], [-16.325, 3.279, 21.772], [-4.105, 1.336, 21.988], [-9.021, 1.346, 21.88], [-13.894, 1.355, 21.852], [-18.763, 1.34, 21.891]]}}, {"contact_face": "(001)", "contact_strains_percent": [5.8, -0.3], "area_angstrom2": 65.2, "formula": "B22Ge39Si39W48", "electron_barrier_eV": 0.55, "hole_barrier_eV": 0.49, "interface_energy_J_per_m2": 1.54, "k_mesh": [6, 2, 1], "largest_force_eV_per_angstrom": 0.088, "relaxation_settled": true, "thickest_mixed_layer_angstrom": 0.0, "contact_atoms": 70, "contact_atoms_over_3.6_angstrom_from_the_semiconductors": 45, "structure_from_the_learned_potential": {"lattice_angstrom": [[0.0, 5.545, 0.0], [-11.762, 0.0, 0.0], [2.356, 2.445, 39.362]], "species": ["W", "W", "W", "W", "W", "W", "W", "W", "B", "B", "B", "B", "W", "W", "W", "W", "W", "W", "W", "W", "B", "Si", "Ge", "Si", "Ge", "Si", "Ge", "Ge", "Si", "Ge", "Si", "Si", "Ge", "Si", "Ge", "Si", "Si", "Ge", "Ge", "Si", "Si", "Si", "Ge", "Ge", "Ge", "Si", "Si", "Si", "Ge", "Ge", "Ge", "Si", "Si", "Si", "Ge", "Ge", "Ge", "Si", "Si", "Si", "Ge", "Ge", "Ge", "Si", "Si", "Si", "Ge", "Ge", "Ge", "Si", "Si", "Si", "Ge", "Ge", "Ge", "Si", "Si", "Si", "Ge", "Ge", "Ge", "Si", "Ge", "Ge", "Ge", "Si", "Si", "Si", "Ge", "Ge", "Si", "Si", "Ge", "Ge", "Si", "Ge", "Si", "Ge", "Si", "B", "W", "W", "W", "W", "W", "W", "W", "W", "B", "B", "B", "B", "W", "W", "W", "W", "W", "W", "W", "W", "B", "B", "B", "B", "W", "W", "W", "W", "W", "W", "W", "W", "B", "B", "B", "B", "W", "W", "W", "W", "W", "W", "W", "W", "B", "B", "B", "B"], "cartesian_positions_angstrom": [[-10.531, 0.314, -16.216], [-4.614, 0.29, -16.181], [-6.633, 3.996, -16.176], [-1.686, 1.266, -16.167], [-7.56, 1.232, -16.16], [-3.672, 3.083, -16.156], [-9.576, 3.073, -16.163], [-0.746, 4.003, -16.158], [-8.566, 4.897, -15.123], [-5.625, 2.142, -15.087], [-11.477, 2.209, -15.027], [-2.662, 4.948, -15.038], [-0.669, 0.406, -13.901], [-6.606, 0.301, -13.9], [-4.66, 3.957, -13.897], [-9.567, 1.181, -13.894], [-3.744, 1.195, -13.829], [-7.524, 3.078, -13.818], [-10.478, 4.059, -13.816], [-1.647, 3.143, -13.758], [-11.412, 2.178, -13.132], [-5.65, 2.138, -12.361], [-8.423, 4.992, -12.18], [-2.01, 1.411, -11.976], [-3.342, 4.764, -11.935], [-9.431, 2.676, -11.913], [-0.578, 4.503, -11.775], [-5.833, 1.357, -10.004], [-7.881, 5.613, -9.893], [-9.804, 1.496, -9.788], [-11.747, 5.547, -9.7], [-3.888, 5.494, -9.7], [-1.952, 1.333, -9.594], [-5.902, 2.705, -7.965], [-7.824, 4.166, -7.939], [-9.781, 2.794, -7.804], [-1.944, 2.842, -7.788], [-11.714, 4.17, -7.764], [-3.969, 4.099, -7.799], [0.01, 0.034, -5.846], [-7.821, -0.031, -5.918], [-3.944, 0.004, -5.881], [-1.966, 1.388, -5.878], [-9.766, 1.378, -5.87], [-5.898, 1.402, -5.919], [-9.802, 2.772, -3.921], [-5.881, 2.772, -3.921], [-1.96, 2.772, -3.921], [0.0, 4.158, -3.921], [-7.841, 4.158, -3.921], [-3.921, 4.158, -3.921], [-7.841, 0.0, -1.96], [-3.921, 0.0, -1.96], [0.0, 0.0, -1.96], [-9.802, 1.386, -1.96], [-5.881, 1.386, -1.96], [-1.96, 1.386, -1.96], [-5.881, 2.772, 0.0], [-1.96, 2.772, 0.0], [-9.802, 2.772, 0.0], [-7.841, 4.158, 0.0], [-3.921, 4.158, 0.0], [0.0, 4.158, 0.0], [-3.921, 0.0, 1.96], [0.0, 0.0, 1.96], [-7.841, 0.0, 1.96], [-5.881, 1.386, 1.96], [-1.96, 1.386, 1.96], [-9.802, 1.386, 1.96], [-1.96, 2.772, 3.921], [-9.802, 2.772, 3.921], [-5.881, 2.772, 3.921], [-3.921, 4.158, 3.921], [0.0, 4.158, 3.921], [-7.841, 4.158, 3.921], [-0.021, 0.024, 5.859], [-7.812, -0.001, 5.876], [-3.94, -0.017, 5.91], [-1.982, 1.395, 5.896], [-9.788, 1.369, 5.86], [-5.88, 1.401, 5.914], [-9.78, 2.862, 7.723], [0.003, 4.164, 7.792], [-3.98, 4.088, 7.859], [-7.808, 4.171, 7.843], [-1.981, 2.792, 7.863], [-5.903, 2.682, 7.972], [-11.682, 0.111, 9.648], [-9.792, 1.584, 9.673], [-2.006, 1.244, 9.678], [-7.904, 0.082, 9.743], [-3.915, 5.365, 9.863], [-5.861, 1.29, 9.992], [-11.154, 4.939, 11.816], [-9.796, 2.653, 11.884], [-8.462, 4.774, 11.907], [-2.389, 1.363, 12.026], [-3.399, 4.53, 12.17], [-6.127, 1.872, 12.396], [-0.441, 1.794, 13.166], [-10.176, 0.878, 13.774], [-8.074, 2.8, 13.8], [-1.35, 5.468, 13.867], [-4.299, 0.893, 13.88], [-5.192, 3.714, 13.916], [-11.16, 3.558, 13.924], [-7.155, 5.589, 13.918], [-2.271, 2.832, 13.952], [-9.166, 4.587, 15.036], [-0.356, 1.772, 15.056], [-6.198, 1.859, 15.106], [-3.26, 4.64, 15.178], [-11.073, 5.528, 16.173], [-8.152, 0.91, 16.17], [-10.134, 2.731, 16.189], [-7.227, 3.695, 16.185], [-4.271, 2.764, 16.196], [-2.25, 0.923, 16.204], [-5.208, 5.534, 16.215], [-1.295, 3.679, 16.253], [-0.313, 1.822, 17.422], [-6.216, 1.841, 17.333], [-3.264, 4.61, 17.327], [-9.148, 4.601, 17.326], [-8.144, 2.76, 18.521], [-2.271, 2.76, 18.546], [-7.216, 5.539, 18.517], [-1.336, 5.526, 18.535], [-10.148, 0.895, 18.529], [-4.271, 0.905, 18.536], [-11.067, 3.681, 18.527], [-5.199, 3.684, 18.528], [-9.141, 4.603, 19.714], [-3.268, 4.605, 19.71], [-0.323, 1.833, 19.667], [-6.202, 1.831, 19.681], [-5.206, 5.53, 20.859], [-11.084, 5.541, 20.854], [-4.273, 2.76, 20.863], [-10.157, 2.759, 20.857], [-7.204, 3.675, 20.845], [-1.327, 3.678, 20.862], [-8.13, 0.912, 20.857], [-2.253, 0.905, 20.869], [-6.206, 1.826, 22.061], [-0.315, 1.835, 22.057], [-9.15, 4.612, 21.962], [-3.258, 4.597, 22.048]]}, "structure_relaxed_in_r2scan": {"lattice_angstrom": [[0.0, 5.545, 0.0], [-11.762, 0.0, 0.0], [2.362, 2.441, 39.324]], "species": ["W", "W", "W", "W", "W", "W", "W", "W", "B", "B", "B", "B", "W", "W", "W", "W", "W", "W", "W", "W", "B", "Si", "Ge", "Si", "Ge", "Si", "Ge", "Ge", "Si", "Ge", "Si", "Si", "Ge", "Si", "Ge", "Si", "Si", "Ge", "Ge", "Si", "Si", "Si", "Ge", "Ge", "Ge", "Si", "Si", "Si", "Ge", "Ge", "Ge", "Si", "Si", "Si", "Ge", "Ge", "Ge", "Si", "Si", "Si", "Ge", "Ge", "Ge", "Si", "Si", "Si", "Ge", "Ge", "Ge", "Si", "Si", "Si", "Ge", "Ge", "Ge", "Si", "Si", "Si", "Ge", "Ge", "Ge", "Si", "Ge", "Ge", "Ge", "Si", "Si", "Si", "Ge", "Ge", "Si", "Si", "Ge", "Ge", "Si", "Ge", "Si", "Ge", "Si", "B", "W", "W", "W", "W", "W", "W", "W", "W", "B", "B", "B", "B", "W", "W", "W", "W", "W", "W", "W", "W", "B", "B", "B", "B", "W", "W", "W", "W", "W", "W", "W", "W", "B", "B", "B", "B", "W", "W", "W", "W", "W", "W", "W", "W", "B", "B", "B", "B"], "cartesian_positions_angstrom": [[-10.545, 0.379, -16.178], [-4.628, 0.322, -16.171], [-6.647, 3.969, -16.148], [-1.688, 1.259, -16.162], [-7.54, 1.234, -16.146], [-3.707, 3.081, -16.125], [-9.618, 3.087, -16.14], [-0.753, 4.007, -16.139], [-8.584, 4.906, -15.105], [-5.638, 2.138, -15.004], [-11.468, 2.239, -14.944], [-2.678, 4.949, -15.01], [-0.665, 0.419, -13.916], [-6.638, 0.309, -13.876], [-4.669, 3.969, -13.853], [-9.551, 1.148, -13.835], [-3.769, 1.152, -13.803], [-7.53, 3.115, -13.779], [-10.457, 4.076, -13.778], [-1.653, 3.165, -13.762], [-11.4, 2.178, -13.07], [-5.661, 2.14, -12.334], [-8.421, 4.986, -12.133], [-2.01, 1.442, -11.992], [-3.35, 4.731, -11.904], [-9.468, 2.648, -11.904], [-0.617, 4.51, -11.79], [-5.834, 1.387, -9.997], [-7.886, 5.614, -9.862], [-9.807, 1.493, -9.779], [-11.751, 5.537, -9.706], [-3.896, 5.499, -9.689], [-1.954, 1.338, -9.616], [-5.892, 2.708, -7.942], [-7.825, 4.158, -7.923], [-9.791, 2.794, -7.792], [-1.934, 2.84, -7.793], [-11.712, 4.175, -7.765], [-3.958, 4.1, -7.796], [0.013, 0.034, -5.847], [-7.82, -0.031, -5.911], [-3.937, 0.002, -5.881], [-1.962, 1.387, -5.879], [-9.767, 1.375, -5.867], [-5.895, 1.393, -5.913], [-9.802, 2.772, -3.921], [-5.881, 2.772, -3.921], [-1.96, 2.772, -3.921], [0.0, 4.158, -3.921], [-7.841, 4.158, -3.921], [-3.921, 4.158, -3.921], [-7.841, 0.0, -1.96], [-3.921, 0.0, -1.96], [0.0, 0.0, -1.96], [-9.802, 1.386, -1.96], [-5.881, 1.386, -1.96], [-1.96, 1.386, -1.96], [-5.881, 2.772, 0.0], [-1.96, 2.772, 0.0], [-9.802, 2.772, 0.0], [-7.841, 4.158, 0.0], [-3.921, 4.158, 0.0], [0.0, 4.158, 0.0], [-3.921, 0.0, 1.96], [0.0, 0.0, 1.96], [-7.841, 0.0, 1.96], [-5.881, 1.386, 1.96], [-1.96, 1.386, 1.96], [-9.802, 1.386, 1.96], [-1.96, 2.772, 3.921], [-9.802, 2.772, 3.921], [-5.881, 2.772, 3.921], [-3.921, 4.158, 3.921], [0.0, 4.158, 3.921], [-7.841, 4.158, 3.921], [-0.015, 0.021, 5.862], [-7.812, -0.002, 5.876], [-3.939, -0.012, 5.905], [-1.975, 1.392, 5.893], [-9.788, 1.368, 5.864], [-5.883, 1.399, 5.91], [-9.779, 2.859, 7.732], [0.009, 4.166, 7.798], [-3.974, 4.093, 7.844], [-7.813, 4.174, 7.846], [-1.975, 2.798, 7.851], [-5.898, 2.693, 7.952], [-11.692, 0.119, 9.649], [-9.796, 1.581, 9.693], [-2.017, 1.263, 9.678], [-7.904, 0.083, 9.751], [-3.917, 5.366, 9.842], [-5.861, 1.315, 9.988], [-11.174, 4.923, 11.826], [-9.821, 2.636, 11.906], [-8.52, 4.805, 11.922], [-2.353, 1.396, 12.008], [-3.4, 4.518, 12.112], [-6.126, 1.873, 12.368], [-0.452, 1.803, 13.116], [-10.17, 0.853, 13.771], [-8.066, 2.847, 13.791], [-1.373, 5.466, 13.83], [-4.29, 0.863, 13.827], [-5.175, 3.704, 13.88], [-11.168, 3.559, 13.948], [-7.156, 5.572, 13.893], [-2.287, 2.875, 13.879], [-9.154, 4.593, 15.012], [-0.366, 1.755, 14.987], [-6.19, 1.87, 15.003], [-3.253, 4.636, 15.152], [-11.06, 5.537, 16.157], [-8.124, 0.909, 16.153], [-10.137, 2.744, 16.188], [-7.213, 3.664, 16.187], [-4.302, 2.762, 16.176], [-2.216, 0.921, 16.179], [-5.196, 5.578, 16.18], [-1.277, 3.624, 16.214], [-0.303, 1.825, 17.473], [-6.219, 1.835, 17.401], [-3.25, 4.6, 17.236], [-9.141, 4.607, 17.265], [-8.142, 2.788, 18.521], [-2.282, 2.774, 18.514], [-7.24, 5.533, 18.508], [-1.358, 5.516, 18.504], [-10.132, 0.871, 18.505], [-4.277, 0.879, 18.499], [-11.057, 3.688, 18.511], [-5.164, 3.685, 18.506], [-9.147, 4.608, 19.779], [-3.27, 4.604, 19.742], [-0.319, 1.827, 19.578], [-6.196, 1.832, 19.608], [-5.19, 5.558, 20.858], [-11.1, 5.564, 20.846], [-4.302, 2.752, 20.849], [-10.167, 2.746, 20.845], [-7.18, 3.663, 20.839], [-1.324, 3.649, 20.828], [-8.104, 0.921, 20.845], [-2.228, 0.904, 20.841], [-6.222, 1.836, 22.116], [-0.323, 1.83, 22.093], [-9.158, 4.612, 21.874], [-3.25, 4.603, 21.963]]}}, {"contact_face": "(301)", "contact_strains_percent": [2.3, -0.3], "area_angstrom2": 87.0, "formula": "B27Ge53Si53W56", "electron_barrier_eV": 0.73, "hole_barrier_eV": 0.31, "interface_energy_J_per_m2": 2.2, "k_mesh": [6, 2, 1], "largest_force_eV_per_angstrom": 0.081, "relaxation_settled": true, "thickest_mixed_layer_angstrom": 0.0, "contact_atoms": 83, "contact_atoms_over_3.6_angstrom_from_the_semiconductors": 48, "structure_from_the_learned_potential": {"lattice_angstrom": [[0.0, 5.545, 0.0], [-15.682, 0.0, 0.0], [-3.094, -0.61, 37.527]], "species": ["W", "W", "W", "W", "B", "B", "W", "W", "W", "W", "B", "B", "W", "W", "W", "W", "B", "B", "W", "W", "W", "W", "B", "Si", "Si", "Ge", "Si", "Si", "Ge", "Si", "Si", "Ge", "Ge", "Ge", "Si", "Ge", "Si", "Ge", "Ge", "Si", "Ge", "Si", "Si", "Ge", "Ge", "Si", "Si", "Ge", "Si", "Si", "Si", "Si", "Ge", "Ge", "Ge", "Ge", "Si", "Si", "Si", "Si", "Ge", "Ge", "Ge", "Ge", "Si", "Si", "Si", "Si", "Ge", "Ge", "Ge", "Ge", "Si", "Si", "Si", "Si", "Ge", "Ge", "Ge", "Ge", "Si", "Si", "Si", "Si", "Ge", "Ge", "Ge", "Ge", "Si", "Si", "Si", "Si", "Ge", "Ge", "Ge", "Ge", "Si", "Si", "Si", "Si", "Ge", "Ge", "Ge", "Ge", "Ge", "Si", "Ge", "Ge", "Si", "Si", "Ge", "Si", "Si", "Ge", "Si", "Si", "Ge", "Ge", "Ge", "Si", "Ge", "Ge", "Ge", "Si", "Ge", "Si", "Ge", "Si", "Si", "W", "W", "W", "W", "B", "B", "W", "W", "W", "W", "B", "B", "W", "W", "W", "W", "B", "B", "W", "W", "W", "W", "B", "B", "W", "W", "W", "W", "B", "B", "W", "W", "W", "W", "B", "B", "W", "W", "W", "W", "B", "B", "W", "W", "W", "W", "B", "B", "W", "W", "W", "W", "B", "B", "W", "W", "W", "W", "B", "B"], "cartesian_positions_angstrom": [[-9.027, 1.094, -15.949], [-1.2, 3.846, -15.935], [-14.276, 4.683, -15.888], [-6.379, 1.909, -15.844], [-4.749, 0.068, -15.53], [-12.572, 2.889, -15.452], [-8.686, 3.786, -15.042], [-0.825, 1.002, -15.056], [-3.458, 1.97, -14.978], [-11.213, 4.795, -14.911], [-15.263, 2.931, -14.615], [-7.382, 0.133, -14.568], [-13.64, 1.114, -14.227], [-3.078, 4.68, -14.142], [-5.773, 3.862, -14.101], [-10.864, 1.85, -14.048], [-9.219, 0.14, -13.912], [-1.523, 2.879, -13.878], [-5.414, 0.882, -13.466], [-13.382, 3.809, -13.442], [-8.02, 1.98, -13.298], [-0.286, 4.669, -13.03], [-12.058, 0.109, -12.983], [-2.209, 1.085, -12.834], [-15.405, 2.018, -12.69], [-7.856, 4.603, -12.356], [-12.536, 1.911, -11.982], [-2.089, 3.35, -11.819], [-4.355, 4.414, -11.796], [-9.907, 2.644, -11.743], [-5.999, 2.544, -11.732], [-11.599, 4.305, -11.467], [-15.685, 5.524, -10.418], [-1.977, 1.528, -9.963], [-7.849, 5.481, -9.912], [-13.612, 1.311, -9.845], [-3.988, 0.144, -9.79], [-9.786, 1.33, -9.714], [-5.984, 1.423, -9.638], [-11.729, 5.505, -9.464], [-0.006, 4.237, -8.087], [-13.767, 2.775, -7.928], [-1.936, 2.81, -7.91], [-7.85, 4.178, -7.87], [-3.894, 4.207, -7.869], [-9.753, 2.725, -7.778], [-5.882, 2.843, -7.76], [-11.744, 4.033, -7.665], [-11.789, 0.012, -5.839], [-7.828, -0.003, -5.886], [-3.894, 0.018, -5.887], [-0.008, -0.043, -5.978], [-13.767, 1.395, -5.924], [-9.787, 1.35, -5.839], [-5.866, 1.389, -5.861], [-1.932, 1.411, -5.922], [-9.802, 2.772, -3.921], [-5.881, 2.772, -3.921], [-1.96, 2.772, -3.921], [-13.722, 2.772, -3.921], [-11.762, 4.158, -3.921], [-7.841, 4.158, -3.921], [-3.921, 4.158, -3.921], [0.0, 4.158, -3.921], [-7.841, 0.0, -1.96], [-3.921, 0.0, -1.96], [0.0, 0.0, -1.96], [-11.762, 0.0, -1.96], [-9.802, 1.386, -1.96], [-5.881, 1.386, -1.96], [-1.96, 1.386, -1.96], [-13.722, 1.386, -1.96], [-5.881, 2.772, 0.0], [-1.96, 2.772, 0.0], [-13.722, 2.772, 0.0], [-9.802, 2.772, 0.0], [-7.841, 4.158, 0.0], [-3.921, 4.158, 0.0], [0.0, 4.158, 0.0], [-11.762, 4.158, 0.0], [-3.921, 0.0, 1.96], [0.0, 0.0, 1.96], [-11.762, 0.0, 1.96], [-7.841, 0.0, 1.96], [-5.881, 1.386, 1.96], [-1.96, 1.386, 1.96], [-13.722, 1.386, 1.96], [-9.802, 1.386, 1.96], [-1.96, 2.772, 3.921], [-13.722, 2.772, 3.921], [-9.802, 2.772, 3.921], [-5.881, 2.772, 3.921], [-3.921, 4.158, 3.921], [0.0, 4.158, 3.921], [-11.762, 4.158, 3.921], [-7.841, 4.158, 3.921], [-0.083, 0.001, 5.898], [-11.755, 0.043, 5.808], [-7.782, 0.027, 5.844], [-3.914, -0.073, 5.993], [-2.023, 1.412, 5.97], [-13.762, 1.36, 5.838], [-9.765, 1.378, 5.857], [-5.819, 1.409, 5.932], [-11.728, 4.134, 7.673], [-13.769, 2.889, 7.669], [-7.774, 4.172, 7.758], [-0.123, 4.082, 7.819], [-9.747, 2.812, 7.771], [-5.827, 2.765, 7.962], [-3.916, 4.234, 8.136], [-2.049, 2.669, 8.094], [-11.722, 0.195, 9.392], [-13.761, 1.368, 9.413], [-15.576, 5.443, 9.742], [-7.875, 5.516, 9.742], [-9.743, 1.512, 9.778], [-5.851, 1.342, 10.006], [-1.811, 1.288, 10.203], [-3.861, -0.014, 10.482], [-8.486, 3.636, 11.206], [-12.005, 4.844, 11.494], [-4.017, 3.261, 11.513], [-13.845, 1.619, 11.764], [-14.698, 4.731, 11.963], [-6.417, 2.396, 12.192], [-8.258, 0.454, 12.43], [-10.608, 1.564, 12.449], [-0.808, 3.091, 12.432], [-2.543, 1.331, 12.837], [-10.193, 4.09, 13.131], [-4.956, 0.219, 13.074], [-12.8, 3.199, 13.249], [-1.285, 5.079, 13.545], [-9.086, 2.298, 13.804], [-15.296, 1.278, 13.786], [-12.511, 0.572, 13.891], [-7.468, 4.027, 13.898], [-4.74, 3.269, 13.944], [-3.046, 4.995, 14.127], [-10.925, 2.32, 14.46], [-7.034, 1.373, 14.623], [-14.94, 4.175, 14.619], [-1.832, 3.15, 14.785], [-9.639, 0.417, 14.913], [-13.639, 2.271, 15.237], [-5.747, 5.026, 15.218], [-4.083, 1.24, 15.527], [-11.946, 4.124, 15.656], [-1.486, 0.469, 15.625], [-9.286, 3.272, 15.799], [-15.533, 2.278, 15.938], [-7.634, 5.049, 15.987], [-11.637, 1.37, 16.505], [-3.767, 4.125, 16.412], [-6.321, 3.15, 16.491], [-14.202, 0.392, 16.466], [-10.253, 5.07, 17.009], [-2.396, 2.262, 16.922], [-5.984, 0.448, 17.331], [-13.87, 3.232, 17.341], [-8.603, 1.281, 17.373], [-0.787, 4.069, 17.31], [-4.437, 2.256, 17.715], [-12.351, 5.054, 17.794], [-8.268, 4.106, 18.198], [-0.445, 1.339, 18.147], [-3.032, 0.41, 18.208], [-10.892, 3.21, 18.265], [-6.796, 2.268, 18.633], [-14.678, 5.049, 18.636], [-2.705, 3.206, 19.024], [-10.549, 0.443, 19.087], [-5.302, 4.091, 19.07], [-13.175, 1.34, 19.102], [-1.203, 5.037, 19.471], [-9.081, 2.271, 19.521], [-4.964, 1.303, 19.911], [-12.835, 4.084, 19.926], [-15.428, 3.211, 19.939], [-7.564, 0.443, 19.923], [-3.429, 5.044, 20.319], [-11.248, 2.296, 20.36], [-15.092, 0.394, 20.801], [-7.248, 3.168, 20.768], [-1.992, 1.343, 20.772], [-9.813, 4.119, 20.844], [-13.745, 2.272, 21.328], [-5.878, 5.038, 21.261]]}, "structure_relaxed_in_r2scan": {"lattice_angstrom": [[0.0, 5.545, 0.0], [-15.682, 0.0, 0.0], [-3.121, -0.594, 37.506]], "species": ["W", "W", "W", "W", "B", "B", "W", "W", "W", "W", "B", "B", "W", "W", "W", "W", "B", "B", "W", "W", "W", "W", "B", "Si", "Si", "Ge", "Si", "Si", "Ge", "Si", "Si", "Ge", "Ge", "Ge", "Si", "Ge", "Si", "Ge", "Ge", "Si", "Ge", "Si", "Si", "Ge", "Ge", "Si", "Si", "Ge", "Si", "Si", "Si", "Si", "Ge", "Ge", "Ge", "Ge", "Si", "Si", "Si", "Si", "Ge", "Ge", "Ge", "Ge", "Si", "Si", "Si", "Si", "Ge", "Ge", "Ge", "Ge", "Si", "Si", "Si", "Si", "Ge", "Ge", "Ge", "Ge", "Si", "Si", "Si", "Si", "Ge", "Ge", "Ge", "Ge", "Si", "Si", "Si", "Si", "Ge", "Ge", "Ge", "Ge", "Si", "Si", "Si", "Si", "Ge", "Ge", "Ge", "Ge", "Ge", "Si", "Ge", "Ge", "Si", "Si", "Ge", "Si", "Si", "Ge", "Si", "Si", "Ge", "Ge", "Ge", "Si", "Ge", "Ge", "Ge", "Si", "Ge", "Si", "Ge", "Si", "Si", "W", "W", "W", "W", "B", "B", "W", "W", "W", "W", "B", "B", "W", "W", "W", "W", "B", "B", "W", "W", "W", "W", "B", "B", "W", "W", "W", "W", "B", "B", "W", "W", "W", "W", "B", "B", "W", "W", "W", "W", "B", "B", "W", "W", "W", "W", "B", "B", "W", "W", "W", "W", "B", "B", "W", "W", "W", "W", "B", "B"], "cartesian_positions_angstrom": [[-9.013, 1.093, -15.918], [-1.193, 3.864, -15.971], [-14.26, 4.657, -15.902], [-6.374, 1.876, -15.858], [-4.725, 0.029, -15.533], [-12.551, 2.866, -15.467], [-8.7, 3.774, -15.048], [-0.846, 0.97, -15.122], [-3.442, 1.938, -14.99], [-11.23, 4.76, -14.93], [-15.221, 2.897, -14.683], [-7.378, 0.118, -14.591], [-13.632, 1.128, -14.212], [-3.071, 4.602, -14.141], [-5.794, 3.864, -14.144], [-10.878, 1.818, -14.098], [-9.191, 0.112, -13.867], [-1.488, 2.873, -13.959], [-5.446, 0.849, -13.501], [-13.381, 3.786, -13.451], [-8.017, 1.987, -13.278], [-0.269, 4.661, -13.0], [-12.07, 0.071, -13.005], [-2.243, 1.048, -12.872], [-15.478, 1.978, -12.752], [-7.874, 4.616, -12.375], [-12.465, 1.879, -11.99], [-2.092, 3.27, -11.796], [-4.379, 4.387, -11.817], [-9.948, 2.621, -11.748], [-5.882, 2.446, -11.74], [-11.616, 4.305, -11.454], [-15.698, 5.548, -10.397], [-1.979, 1.539, -9.883], [-7.854, 5.455, -9.891], [-13.606, 1.338, -9.859], [-3.992, 0.125, -9.793], [-9.795, 1.317, -9.718], [-5.998, 1.41, -9.614], [-11.749, 5.5, -9.459], [-0.009, 4.254, -8.063], [-13.761, 2.787, -7.923], [-1.944, 2.823, -7.85], [-7.856, 4.165, -7.847], [-3.904, 4.206, -7.857], [-9.753, 2.717, -7.779], [-5.889, 2.832, -7.744], [-11.738, 4.031, -7.662], [-11.783, 0.01, -5.838], [-7.834, -0.002, -5.877], [-3.905, 0.021, -5.88], [-0.006, -0.024, -5.963], [-13.763, 1.399, -5.924], [-9.792, 1.35, -5.839], [-5.874, 1.386, -5.848], [-1.941, 1.404, -5.895], [-9.802, 2.772, -3.921], [-5.881, 2.772, -3.921], [-1.96, 2.772, -3.921], [-13.722, 2.772, -3.921], [-11.762, 4.158, -3.921], [-7.841, 4.158, -3.921], [-3.921, 4.158, -3.921], [0.0, 4.158, -3.921], [-7.841, 0.0, -1.96], [-3.921, 0.0, -1.96], [0.0, 0.0, -1.96], [-11.762, 0.0, -1.96], [-9.802, 1.386, -1.96], [-5.881, 1.386, -1.96], [-1.96, 1.386, -1.96], [-13.722, 1.386, -1.96], [-5.881, 2.772, 0.0], [-1.96, 2.772, 0.0], [-13.722, 2.772, 0.0], [-9.802, 2.772, 0.0], [-7.841, 4.158, 0.0], [-3.921, 4.158, 0.0], [0.0, 4.158, 0.0], [-11.762, 4.158, 0.0], [-3.921, 0.0, 1.96], [0.0, 0.0, 1.96], [-11.762, 0.0, 1.96], [-7.841, 0.0, 1.96], [-5.881, 1.386, 1.96], [-1.96, 1.386, 1.96], [-13.722, 1.386, 1.96], [-9.802, 1.386, 1.96], [-1.96, 2.772, 3.921], [-13.722, 2.772, 3.921], [-9.802, 2.772, 3.921], [-5.881, 2.772, 3.921], [-3.921, 4.158, 3.921], [0.0, 4.158, 3.921], [-11.762, 4.158, 3.921], [-7.841, 4.158, 3.921], [-0.078, 0.012, 5.887], [-11.745, 0.04, 5.809], [-7.795, 0.035, 5.841], [-3.908, -0.058, 5.976], [-2.019, 1.419, 5.962], [-13.753, 1.352, 5.837], [-9.768, 1.386, 5.855], [-5.823, 1.405, 5.918], [-11.723, 4.121, 7.661], [-13.764, 2.892, 7.653], [-7.792, 4.187, 7.761], [-0.11, 4.086, 7.791], [-9.75, 2.8, 7.783], [-5.828, 2.822, 7.897], [-3.892, 4.263, 8.127], [-2.032, 2.672, 8.088], [-11.751, 0.168, 9.376], [-13.754, 1.404, 9.425], [-15.553, 5.449, 9.701], [-7.846, 5.548, 9.733], [-9.764, 1.455, 9.778], [-5.84, 1.43, 9.919], [-1.785, 1.282, 10.178], [-3.928, 0.084, 10.558], [-8.443, 3.643, 11.207], [-12.088, 4.851, 11.495], [-4.022, 3.282, 11.476], [-13.814, 1.595, 11.777], [-14.752, 4.698, 11.933], [-6.37, 2.386, 12.181], [-8.133, 0.391, 12.4], [-10.566, 1.532, 12.43], [-0.782, 3.079, 12.427], [-2.511, 1.303, 12.775], [-10.194, 4.074, 13.088], [-4.965, 0.202, 13.122], [-12.763, 3.204, 13.268], [-1.3, 5.062, 13.518], [-9.052, 2.292, 13.79], [-15.24, 1.236, 13.796], [-12.499, 0.553, 13.926], [-7.419, 3.999, 13.912], [-4.7, 3.245, 13.942], [-3.055, 5.002, 14.151], [-10.945, 2.3, 14.474], [-7.037, 1.32, 14.644], [-14.918, 4.153, 14.605], [-1.824, 3.15, 14.754], [-9.618, 0.391, 14.901], [-13.634, 2.261, 15.239], [-5.732, 4.986, 15.233], [-4.081, 1.221, 15.542], [-11.938, 4.087, 15.665], [-1.477, 0.48, 15.59], [-9.293, 3.291, 15.778], [-15.511, 2.266, 15.928], [-7.658, 5.036, 16.011], [-11.648, 1.35, 16.481], [-3.772, 4.091, 16.399], [-6.333, 3.137, 16.51], [-14.198, 0.371, 16.474], [-10.239, 5.076, 16.983], [-2.378, 2.256, 16.88], [-5.988, 0.453, 17.318], [-13.867, 3.217, 17.332], [-8.598, 1.278, 17.376], [-0.778, 4.054, 17.292], [-4.443, 2.241, 17.695], [-12.372, 5.042, 17.775], [-8.292, 4.067, 18.19], [-0.454, 1.316, 18.104], [-3.022, 0.424, 18.198], [-10.902, 3.221, 18.272], [-6.79, 2.257, 18.621], [-14.686, 5.034, 18.613], [-2.714, 3.216, 18.975], [-10.575, 0.448, 19.053], [-5.31, 4.052, 19.062], [-13.175, 1.317, 19.11], [-1.22, 5.027, 19.451], [-9.116, 2.252, 19.51], [-4.989, 1.292, 19.864], [-12.87, 4.06, 19.914], [-15.45, 3.206, 19.916], [-7.586, 0.454, 19.905], [-3.405, 5.045, 20.276], [-11.281, 2.289, 20.348], [-15.125, 0.387, 20.742], [-7.271, 3.158, 20.72], [-1.986, 1.325, 20.759], [-9.841, 4.094, 20.839], [-13.775, 2.256, 21.3], [-5.918, 5.03, 21.237]]}}], "notes_on_the_results": {"notes": ["the search could add or remove atoms at the chemical potentials given, as if from a reservoir, and the interface energy includes what that gained; had the two crystals been their only source, with pure elements left over, the same cells would give 1.92 J/m², or less if those elements reacted in turn"]}, "run_times": ["structure search with the learned potential PET-MAD, 8 runs (148 to 255 atoms): 790 to 1,363 s each on 16 vCPUs (AMD EPYC, Intel Xeon).", "r²SCAN relaxation in our DFT code (246 atoms): 1,157 s on 60 vCPUs (Intel Xeon).", "r²SCAN single point in our DFT code (246 atoms): 891 s on 60 vCPUs (Intel Xeon).", "r²SCAN relaxation in our DFT code, 2 runs (148 to 189 atoms): 306 to 366 s each on 16 vCPUs (AMD EPYC, Intel Xeon).", "r²SCAN single point in our DFT code (148 atoms): 168 s on 16 vCPUs (AMD EPYC).", "r²SCAN single point in our DFT code (189 atoms): 154 s on 60 vCPUs (AMD EPYC)."]}